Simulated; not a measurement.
{"fragment": "SiH3CH3", "formula": "SiCH6", "covered_by": "O*, 13 in the cell, or 13.4 a nm²", "face": "CsCl-type RuSi(110)", "about": "Part of a network of reactions for the thermal atomic layer deposition of RuSi on itself. The slab was cut from the crystal at rev-vdW-DF2's lattice (a = 2.931 Å), and is 6.3 Å thick, with its lowest 50% of atoms held and Ru and Si outermost. In rev-vdW-DF2 it had the lowest surface energy of 8 endings of 5 low-index faces that aren't polar, each in its smallest cell, at chemical potentials midway between those of the film's equilibria with its two neighbouring solids. In rev-vdW-DF2's tests of this slab with Cl, CO and an adatom, a finer k-mesh than the energies' moved an energy of adsorption by up to 0.03 eV (1.5%), a wider cell (where the site was the same) by 0.02 eV (1.1%), and more held layers by 0.04 eV (2.2%), where the percentages are of those energies' mean size. The film is taken to be this form of the crystal, though it may grow in another, or be amorphous.", "method": "Plane-wave PAW DFT in our DFT code. rev-vdW-DF2 made the structures and vibrations, from starts that learned potentials proposed, and r²SCAN+rVV10, optB88-vdW and RPBE are single points on those structures. optB88-vdW is close kin to rev-vdW-DF2, so their agreement shows little. RPBE has no dispersion, so it binds large fragments too weakly, to the slab and to each other. A star marks what is adsorbed. Energies are electronic, with no zero-point energy unless they say so. PET-MAD ran with D3 dispersion. The slab is Ru32Si32, with its lowest 32 atoms held, in a cell of 0.97 nm² by 25 Å, with a dipole correction. Its k-mesh is 2×2 shifted for structures and 3×3 for energies, which are extrapolated from a Gaussian smearing of 0.2 eV. Each energy had a search for lower electronic states. rev-vdW-DF2's also tested for a magnet, and the other methods have spin only where it found one. In a bond or a structure the slab's atoms are marked (s) and the layer's (l), and z is from the slab's highest atom under the layer alone. Atoms count as bonded within 1.22 times the sum of their covalent radii plus 0.1 Å, and hollows of different stacking aren't told apart. Wavenumbers are with the slab held still, so by the reduced mass the stretch of a bond to one of its atoms is too low, by up to about half where that atom is much the lighter. The layer is held still too, so the stretch of a heavy atom's bond to one of its light atoms can be several times too low. The layer's copies are spectators, and whatever the equation names is added to them. Every structure has that same count, which stay whole on the slab but are arranged anew, and its energy is taken against the layer alone, as its own search arranged it, which needn't be the lowest way. What is added can squeeze the spectators into the rest of a small cell, which can cost more than on a wide face at this coverage. Only a metal atom that is added, bare or in a complex, may bond to spectators, and not if one of its ligands is their like. Any other bond to one counts as another species, and so as another step. Whether such a layer would form, or last at a process's temperature, isn't tested here.", "the_layer_alone_in_rev-vdW-DF2": {"copies_by_their_bonds": {"O to 2 Ru and 1 Si": 5, "O to 2 Si": 5, "O to 1 Ru and 2 Si": 2, "O to 1 Ru and 1 Si": 1}, "copies_under_a_slab_atom": 1, "it_rebuilds_the_face": "It moves atoms of the slab by up to about 1.5 Å."}, "known_errors": ["Against 9 binding energies of H, O and small molecules on Ru, Rh and Ir, derived from measurements, the mean absolute error was 0.33 eV (29% of the mean size) in rev-vdW-DF2, 0.49 (43%) in r²SCAN+rVV10, 0.33 (29%) in optB88-vdW and 0.29 (25%) in RPBE. In rev-vdW-DF2, all of them were too strong. RPBE's error is mostly that of NH₃ and two alkanes, which it binds too weakly or not at all. In rev-vdW-DF2, 7 differences between them of over 0.2 eV (0.61 on average) were 25% off, and 100% had the right sign. So rev-vdW-DF2 missed our pass mark (0.2 eV and 25%, with differences under 50% off and 85% right in sign). Trends between faces are barely tested. No measured case had a halogen, a precursor or a large ligand, or was on Mo or a compound.", "That check is of clean faces. Among spectators only two values were checked, water's binding among O on Ru and CO's barrier to burning among O on Rh (with 0.44 of a layer, against the measured 0.5), and the mean absolute error was 0.18 eV (20% of the mean size) in rev-vdW-DF2, 0.33 (37%) in r²SCAN+rVV10, 0.18 (21%) in optB88-vdW and 0.27 (30%) in RPBE. These are too few for a pass.", "A lower arrangement may exist. A fragment that is no step's reactant has seldom had such a start.", "Of 161 random states and tops on covered faces, a search twice as long from another seed found one lower by over 0.1 eV for 29 (18%), by 1.12 eV at most, and only a higher one for 25. It found one for 1 of the 2 that had none.", "In 14 random cases with no spin in the narrower cells, VASP's r²SCAN+rVV10 gave the saddles' heights over their two ends within 0.008 eV of this program's on average (1.0% of their mean size), and 0.04 eV at worst."], "search": "The learned potential PET-MAD relaxed 112 starts, and then 96 changes to the lowest. The starts brought the free molecule down onto the layer or into a hole in it, or took its poses from the clean face, so a lower form may lie behind a barrier. Some were set aside, as it broke up (26 starts); it bonded to a spectator (6 starts); two spectators came within bonding distance (2 starts); one of the slab's atoms left its site (2 starts). Another learned potential relaxed the lowest again. DFT relaxed 3 of the proposed structures.", "reaction": "SiH3CH3(g) → SiH3CH3*", "its_energy_eV": {"covered": {"rev-vdW-DF2": -0.29, "r²SCAN+rVV10": -0.32, "optB88-vdW": -0.39, "RPBE": 0.19, "range": "0.58 eV, 195% of their mean size (0.10 eV without RPBE)", "signs": "differ, but only by RPBE's"}, "clean": {"rev-vdW-DF2": -1.65, "r²SCAN+rVV10": -1.86, "optB88-vdW": -1.47, "RPBE": -0.89}}, "rise_from_the_clean_face_eV": {"rev-vdW-DF2": 1.36, "r²SCAN+rVV10": 1.53, "optB88-vdW": 1.08, "RPBE": 1.08, "range": "0.45 eV, 36% of their mean size (0.45 eV without RPBE)", "signs": "agree"}, "in_rev-vdW-DF2": {"bonded": "it lies clear of the slab", "bonded_on_the_clean_face": "Si to 2 Ru; H to 1 Ru (×2)", "bonds_to_the_slab_Å": "none, and the nearest contact is 3.50 Å", "own_bonds_Å": {"C1–H2": 1.1, "C1–H3": 1.1, "C1–H4": 1.1, "C1–Si5": 1.88, "Si5–H6": 1.49, "Si5–H7": 1.5, "Si5–H8": 1.49}, "bader_charge_e": 0.01, "bader_charges_e": {"C1": -0.71, "H2": 0.02, "H3": 0.02, "H4": 0.01, "Si5": 2.66, "H6": -0.67, "H7": -0.66, "H8": -0.66}, "work_function_eV": {"the_layer_alone": 5.37, "with_it": 5.41}, "wavenumbers_cm-1": "20 45 58 65 75 90 207 504 513 684 856 859 911 929 935 1241 1406 1410 2147 2154 2162 2948 3025 3030", "to_the_nearest_spectators_Å": ["H3–O(l) 2.86", "H8–O(l) 2.88", "H3–O(l) 2.90"], "structure_Å": "C1 0.00 0.00 2.89; H2 0.83 -0.70 2.73; H3 -0.07 0.65 2.00; H4 0.24 0.63 3.76; Si5 -1.62 -0.91 3.17; H6 -1.54 -1.77 4.39; H7 -2.74 0.05 3.34; H8 -1.94 -1.79 2.01; O(l) -1.73 2.82 1.15; O(l) -3.17 -1.44 -0.57; O(l) 1.95 0.24 -0.04"}, "notes": ["SiH3CH3* is bound differently on the clean face (Si to 2 Ru; H to 1 Ru (×2)), so the two faces' values are of unlike states."], "doubts": ["Some of these results are doubtful; see the notes after them."], "notes_on_the_results": {"doubts": ["SiH3CH3*, with the layer, moves an atom of the slab by about 2.02 Å, so it doesn't simply lie on the face as that was cut.", "On PET-MAD 33 of 112 starts of SiH3CH3* broke up, so it may split where it reaches the slab, as most of those starts put it in a ready hole in the layer. Its state is only the lowest that stayed whole.", "On PET-MAD 20 of 40 starts of SiH3CH3* on the clean face broke up, so it may split as it lands. Its state is only the lowest that stayed whole."]}, "run_times": ["a search for a fragment's layers with the learned potential PET-MAD (84 atoms): 2,364 s on 16 vCPUs (AMD EPYC).", "anneals by molecular dynamics, and relaxations with a learned potential, and not DFT (77 atoms): 100 s on one shared H100.", "relaxations with a learned potential, and not DFT, 2 runs (77 to 85 atoms): 2 s each on one shared H100.", "rev-vdW-DF2 relaxation of a slab in our DFT code, 8 runs (77 to 85 atoms): 63 to 371 s each on 16 vCPUs (AMD EPYC, Intel Xeon).", "rev-vdW-DF2 single point on a slab in our DFT code, with a search for lower electronic states, 7 runs (77 to 85 atoms): 49 to 746 s each on 16 vCPUs (AMD EPYC, Intel Xeon).", "a search for a fragment's poses with the learned potential PET-MAD (72 atoms): 350 s on 16 vCPUs (AMD EPYC).", "a search for a fragment's poses among spectators with the learned potential PET-MAD (85 atoms): 1,155 s on 16 vCPUs (Intel Xeon).", "r²SCAN+rVV10 single point on a slab in our DFT code, with a search for lower electronic states, 4 runs (77 to 85 atoms): 121 to 302 s each on 16 vCPUs (AMD EPYC, Intel Xeon).", "optB88-vdW single point on a slab in our DFT code, with a search for lower electronic states, 4 runs (77 to 85 atoms): 39 to 53 s each on 16 vCPUs (AMD EPYC, Intel Xeon).", "RPBE single point on a slab in our DFT code, with a search for lower electronic states, 4 runs (77 to 85 atoms): 25 to 30 s each on 16 vCPUs (AMD EPYC).", "rev-vdW-DF2 force constants of an adsorbate by finite differences in our DFT code, 2 runs (85 atoms): 236 to 240 s each on 16 vCPUs (AMD EPYC).", "rev-vdW-DF2 relaxation with a molecule's height held in our DFT code, with the learned potential PET-MAD choosing the steps (85 atoms): 79 s on 16 vCPUs (AMD EPYC)."]}